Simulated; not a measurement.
{"formula": "Y2PdIn", "space_group": "P4/mmm", "property": "relaxed structure and formation energy", "method": {"name": "r²SCAN", "program": "dft", "known_error": "On alloys and other crystals with few anions or none in our tests, it missed measured formation enthalpies by 0.05 eV per atom and volumes by 1.5% on average. Its competing phases and elements may have used any of our builds. Put on one zero, their energies agreed within 0.13 meV per atom in nine of ten, but about one magnetic run in fifty ended in another state."}, "notes": ["A learned potential took the relaxation's first steps, and DFT finished it. No distortion of lower symmetry was looked for, except any that an order of spins or orbitals brings, so the crystal may be unstable against one.", "The hull is built from a list of measured and predicted phases of these elements, in the same method. Most of those were relaxed by a learned potential and then loosely by DFT, which in a few left the potential's cell as it was.", "In our tests the cohesive energies of 22 transition metals missed by 0.4 eV per atom on average, and a compound carries its elements' errors in proportion.", "The states at the Fermi level are averaged over about 0.1 eV.", "The formation energy is relative to hcp Y (ferromagnetic in r²SCAN, unlike the real metal; the moments lower that metal by about 40 meV per Y atom), fcc Pd (ferromagnetic in r²SCAN, unlike the real metal; the moments lower that metal by about 10 meV per Pd atom) and tetragonal In.", "Our list of phases has no other structure of this formula, so none was compared."], "structure": {"cell": {"a": 3.543, "c": 7.662}, "sites": [["Y", "2g", 0, 0, 0.2228], ["Pd", "1c", 0.5, 0.5, 0], ["In", "1d", 0.5, 0.5, 0.5]], "relaxed_in": "r²SCAN", "before_relaxation": {"source": "a calculated one from the Alexandria database", "space_group": "P4/mmm", "cell": {"a": 3.528, "c": 7.796}, "sites": [["Y", "2g", 0, 0, 0.2246], ["Pd", "1c", 0.5, 0.5, 0], ["In", "1d", 0.5, 0.5, 0.5]]}}, "values": {"formation_energy_eV_per_atom": -0.757, "energy_above_hull_meV_per_atom": 40, "cohesive_energy_eV_per_atom": 4.44, "band_gap_eV": 0.0, "states_at_fermi_level_per_eV_per_atom": 0.49, "unenhanced_sommerfeld_coefficient_mJ_per_K2_per_mol_of_atoms": 1.15, "density_g_per_cm3": 6.89, "volume_Å3_per_atom": 24.04, "magnetic_order": "none", "dimensions_of_bonding": 3, "is_polar": false, "nearest_neighbours_Å": {"Y–Pd": 3.03, "Y–In": 3.28}, "neighbours": {"Y": "4 Pd at 3.03 Å, 4 In at 3.28 Å and 5 Y (1 at 3.41 and 4 at 3.54 Å)", "Pd": "8 Y at 3.03 Å and 4 Pd at 3.54 Å", "In": "8 Y at 3.28 Å and 4 In at 3.54 Å"}, "shortest_distances_of_other_pairs_Å": {"Pd–In": 3.83}, "lowest_mixture_of_other_formulas": [{"formula": "Y11Pd4In9", "space_group": "Cmmm", "share_of_atoms": 0.462, "formation_energy_eV_per_atom": -0.788, "structure_is_by_analogy": true}, {"formula": "YPd", "space_group": "Cmcm", "share_of_atoms": 0.346, "formation_energy_eV_per_atom": -0.921, "structure_is_from": "the Materials Project"}, {"formula": "Y3In2", "space_group": "I4/mcm", "share_of_atoms": 0.192, "formation_energy_eV_per_atom": -0.592, "structure_is_by_analogy": true}], "energy_above_that_mixture_meV_per_atom": 40}, "notes_on_the_results": {"notes": ["The relaxed crystal is itself among the listed phases, one from Alexandria.", "No lower state came from starting with parallel or opposed spins."]}, "run_times": {"relaxation_and_ground_state": ["The learned potential PET-MAD, first guess at the structure, which DFT may not use (4 atoms): 13 s on 4 vCPUs (Intel Xeon).", "r²SCAN single point, 12 runs: from 6 s (4 atoms, 100 k-points, spin-polarised) to 17 s (8 atoms, 196 k-points, spin-polarised, light settings) on 4 vCPUs (AMD EPYC), summing to 2.0 min.", "r²SCAN relaxation (4 atoms, 384 k-points, 4 steps): 11 s on 4 vCPUs (AMD EPYC).", "r²SCAN relaxation (4 atoms, 2,028 k-points, 6 steps): 14 s on 16 vCPUs (AMD EPYC).", "r²SCAN single point with band energies (4 atoms, 486 k-points, bands at 214 k-points): 13 s on 4 vCPUs (AMD EPYC).", "Together these used 14 vCPU-minutes."]}}